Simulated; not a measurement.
{"formula": "Sc3MnFe8", "space_group": "R3m", "property": "plasma frequency and Fermi velocity", "method": {"name": "r²SCAN", "program": "The DFT code and BoltzTraP2 26.3.1", "known_error": "In our tests on 28 metals, its plasma frequencies missed the measured ones by 13% in the median and were mostly too high, most of all in the magnets Fe and FeSn, at 1.7 and 2.6 times the measured."}, "notes": ["BoltzTraP2 interpolated the bands from 132 irreducible k-points. The sums over the Fermi surface are at 300 K, without spin–orbit coupling. The plasma frequency is Drude's, unscreened. All electrons are taken to have one mean free path λ, which isn't calculated. Correlations that make electrons heavier are left out.", "These are the figures of the magnetic order that is given, and can change much with that order.", "The remaining notes are on the crystal's structure and ground state.", "r²SCAN puts the magnetic metals Cr, Fe and Co too low in energy beside many of their compounds, so one that has been made can seem unstable, most of all where that element is among its competing phases.", "r²SCAN can give a metal moments that are too large, or that the real one lacks, and can choose the wrong order."], "values": {"plasma_frequency_eV": 2.88, "rms_fermi_velocity_1e5_m_per_s": 2.02, "resistivity_times_mean_free_path_1e-16_ohm_m2": 15.0, "lowest_plasma_frequency_eV": 2.63, "highest_plasma_frequency_eV": 3.0, "resistivity_times_mean_free_path_along_best_axis_1e-16_ohm_m2": 14.7, "resistivity_times_mean_free_path_along_worst_axis_1e-16_ohm_m2": 15.5, "spin_polarisation_of_current_percent": 32}, "structure": {"cell": {"a": 4.944, "c": 24.25}, "sites": [["Sc", "3a", 0, 0, 0], ["Sc", "3a", 0, 0, 0.1272], ["Sc", "3a", 0, 0, 0.5056], ["Mn", "3a", 0, 0, 0.6284], ["Fe", "3a", 0, 0, 0.3149], ["Fe", "3a", 0, 0, 0.8151], ["Fe", "9b", 0.1675, 0.8325, 0.3974], ["Fe", "9b", 0.1663, 0.8337, 0.8992]], "relaxed_in": "r²SCAN", "starting_structure": "a calculated one from the Alexandria database"}, "ground_state": {"method": "r²SCAN", "program": "dft", "energy_above_hull_meV_per_atom": 37, "magnetic_order": "ferrimagnetic"}, "notes_on_the_results": {"notes": ["The plasma frequency is 3.00 eV in the ab plane and 2.63 along c, with a root mean square of 2.88.", "The resistivity times λ is 14.7 × 10⁻¹⁶ Ω m² in the ab plane and 15.5 along c, with a harmonic mean of 15.0.", "The mean plasma frequency is 2.34 eV for the majority spin and 1.68 eV for the minority spin, which add in squares. In these sums the two spins have 0.17 and 0.94 states per eV and atom, with root-mean-square velocities of 4.16 and 1.28 × 10⁵ m/s. With one relaxation time, the current's spin polarisation is 32%, in favour of the majority spin."]}, "run_times": {"this_property": ["r²SCAN single point with band energies, 3 runs (12 atoms, 500 k-points, spin-polarised): from 26 s (bands at 58 k-points) to 56 s (bands at 320 k-points) on 16 vCPUs, summing to 1.9 min.", "BoltzTraP2, band interpolation and Boltzmann transport, 2 runs (12 atoms, 21 bands): 10 s (58 irreducible k-points) and 10 s (132 irreducible k-points) on 4 vCPUs (Intel Xeon).", "Together these used 32 vCPU-minutes."]}}